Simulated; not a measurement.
{"material": "amorphous SiO₂/largely crystalline HfO₂ with an oxide layer of 50% Dy and 50% Ra", "family": "dipole layers between amorphous silica and largely crystalline hafnia", "design": {"dopant": "Dy", "codopant": "Ra", "share": 50}, "added_cations_1e14_per_cm2": {"Dy": 3.63, "Ra": 3.63}, "method": "Learned potentials made this structure. NEP89 quenched the two films, and PET-MAD relaxed them, and then, with every mass set to 25 u, melted the middle of the stack at 5000 K, held it at 3200 K for 4.5 ps, cooled it to 1400 K in 9 ps and then to 100 K, and relaxed it. r²SCAN in our DFT code at 500 eV (PAW, Γ point, dipole correction) then relaxed it for up to 12 steps, towards 0.12 eV/Å. Atoms tagged 0 stayed where the potentials put them, and those tagged 2 moved as one body. The undoped stacks' and crystalline oxides' values were calculated beforehand in our DFT code, with the same PAW files. A threshold shift is the vacuum step of a blank, which is the same stack with a layer of HfO₂, less this stack's. The learned potential is poor for open 4f shells, so it melted Y in place of Dy, and only the DFT relaxation tells the two apart. There Dy is trivalent, with its 4f electrons held in the core, so their levels are left out of the gap.", "check_against_measurements": "This method missed its check: for six elements, differences between mean shifts were 0.32 V off, where 0.25 was allowed and predicting no change gives 0.44. That supports a large change's direction, and not its size. The other quantities are unchecked. Measured with Dy alone, in other stacks: about −0.25 V from a 1 nm cap, of which an unknown share reached the interface (Van Elshocht et al., Journal of Vacuum Science and Technology B 27, 209, 2009). No measured shift was compared for Ra.", "limits": "There is no silicon channel, gate metal or fixed charge, and the layer was put at the interface by hand. The potentials have no explicit long-range electrostatics. PET-MAD's energies favour large dipoles more than r²SCAN's do, so it probably exaggerates differences between layers. The slab's free faces can set its gap. The melt's height is fixed by an assumed volume for each oxide, which the added thickness mostly repeats.", "note": "This is one small glass. Its step scatters from glass to glass by 0.6 to 1.2 V, depending on the layer, so only the mean of many is a prediction. A state's shares are as our DFT code divides it among the atoms, and another division would give other shares.", "caution": "Some of these results are doubtful; see the notes after them.", "zero_of_the_shifts": "The blank only adds HfO₂ to HfO₂, which should shift nothing, yet its vacuum step lies 0.26 ± 0.05 V from that of the stack with no layer, for an unknown cause. So the zero of these shifts is unsure by about that much, and those from the blank were mostly more negative than the measured ones.", "threshold_shift_of_all_cells_V": {"mean": -0.805, "standard_error": 0.084, "cells": 126, "mean_from_the_stack_with_no_layer": -0.534}, "r2SCAN": {"vacuum_step_hafnia_less_silica_eV": -0.931, "slab_gap_eV": 3.312, "highest_filled_state_shares": {"Si": 0.03, "O": 0.93, "Hf": 0.0, "Dy": 0.01, "Ra": 0.03}, "lowest_empty_state_shares": {"Si": 0.0, "O": 0.4, "Hf": 0.6, "Dy": 0.0, "Ra": 0.0}, "threshold_shift_V": -0.336, "largest_force_left_eV_per_angstrom": 0.676, "dopants": {"Dy": {"effective_coordination_number": 4.54, "oxygen_bond_angstrom": 2.208, "share_of_its_oxygens_on_Si": 0.61, "share_of_its_oxygens_on_Hf": 0.39}, "Ra": {"effective_coordination_number": 4.65, "oxygen_bond_angstrom": 2.728, "share_of_its_oxygens_on_Si": 0.72, "share_of_its_oxygens_on_Hf": 0.39}}, "Si_O_Si_bridges": 39, "oxygens_on_one_Si": 17, "O_O_bonds": 0}, "structure_from_the_learned_potentials": {"cell_angstrom": [10.5, 10.5, 30.0], "elements": "Si O Si O O O O O O Si O O Si O O O Si O O O Si O O O Si O O O O O Si O Si Si Si Si Si Si O O O O O Si Si O O O Si O O Si O Si Si O O Si O Si O O O O Si O O O O O Si O O O O Hf O O O O Hf O O Hf O Hf Hf O O O O O Hf O Hf O Hf O Hf Hf Hf O Hf O Hf O Hf O Hf O O Hf O O Hf O Hf O O O O O O Hf Hf Hf Hf O O O O Hf O O O O O O O O O Hf O O Dy Dy O O Dy O O O O Ra Ra O O O Ra Ra Dy O", "tags": "110101100111101110000000111110101111000111001001001010011001101110010001122221121222121211112112111212122211222112112211121112211222222211112212111111111111111111", "positions_angstrom": [[7.849, 7.584, 9.781], [2.808, 2.793, 13.952], [9.562, 9.841, 6.638], [0.318, 7.75, 12.312], [8.583, 8.67, 6.03], [1.092, 3.064, 9.92], [3.771, 2.34, 10.838], [3.155, 3.699, 8.194], [9.185, 4.072, 5.934], [4.46, 3.843, 10.864], [2.924, 0.06, 10.087], [3.13, 0.537, 12.64], [5.201, 8.45, 11.156], [2.905, 9.26, 7.926], [4.194, 8.291, 9.899], [5.822, 3.527, 10.045], [2.802, 9.042, 9.506], [1.441, 1.63, 7.629], [7.373, 2.01, 6.113], [2.531, 6.176, 7.644], [7.741, 3.559, 6.565], [5.068, 5.57, 7.923], [2.299, 7.861, 5.703], [6.284, 1.317, 8.385], [3.81, 0.766, 11.195], [0.868, 1.885, 12.411], [9.298, 8.218, 10.166], [1.844, 4.36, 12.18], [9.791, 3.754, 11.71], [8.574, 0.166, 7.655], [8.237, 1.871, 16.013], [7.752, 3.458, 8.22], [6.199, 0.296, 12.802], [6.887, 2.542, 9.32], [3.012, 4.329, 13.312], [2.055, 1.428, 13.458], [7.122, 0.737, 7.128], [2.515, 6.272, 6.026], [0.587, 4.054, 7.649], [5.23, 10.3, 11.375], [7.854, 5.989, 9.894], [3.726, 5.106, 10.101], [2.121, 0.061, 5.725], [1.067, 1.28, 6.06], [7.043, 9.46, 16.553], [4.037, 5.784, 5.549], [10.129, 0.573, 5.726], [1.47, 8.36, 10.006], [3.575, 5.255, 8.478], [0.416, 9.106, 7.15], [6.743, 8.244, 10.79], [7.108, 8.424, 6.729], [5.465, 9.182, 16.996], [5.492, 5.781, 6.363], [1.964, 9.177, 6.6], [9.715, 1.306, 15.969], [6.053, 1.907, 12.62], [1.657, 3.068, 8.366], [7.347, 8.009, 8.289], [0.818, 3.303, 11.546], [5.442, 10.237, 14.069], [6.373, 9.893, 6.57], [4.699, 7.805, 12.47], [0.277, 6.034, 10.131], [0.225, 7.536, 10.73], [0.985, 2.749, 5.351], [1.237, 5.369, 5.478], [8.055, 2.243, 10.34], [6.233, 7.219, 6.097], [6.572, 4.59, 6.037], [0.334, 4.105, 6.048], [7.804, 0.068, 12.681], [9.365, 7.187, 18.967], [2.44, 8.19, 22.828], [0.677, 3.256, 24.643], [4.189, 7.076, 23.115], [5.935, 5.67, 22.629], [0.744, 1.567, 20.982], [4.132, 1.213, 20.8], [7.693, 0.449, 24.58], [6.048, 0.342, 20.504], [4.185, 3.26, 24.642], [0.684, 0.447, 24.586], [4.183, 1.825, 23.117], [7.737, 4.424, 20.7], [0.689, 7.073, 23.122], [9.447, 5.66, 20.476], [7.681, 3.259, 24.639], [7.731, 2.907, 17.177], [2.395, 6.588, 18.793], [0.441, 9.637, 19.956], [1.04, 3.423, 17.356], [9.431, 4.409, 24.216], [9.505, 1.748, 19.034], [6.033, 5.6, 20.506], [2.427, 0.413, 22.632], [9.514, 0.399, 20.527], [4.198, 6.49, 20.923], [7.672, 2.963, 19.248], [2.431, 4.408, 24.217], [2.274, 0.13, 20.356], [5.933, 2.941, 22.822], [0.86, 7.988, 18.414], [4.182, 5.7, 24.583], [0.679, 1.823, 23.114], [4.195, 8.508, 24.643], [7.553, 8.228, 19.395], [0.687, 6.919, 20.959], [5.934, 4.41, 24.211], [7.689, 8.509, 24.641], [5.94, 8.193, 22.82], [4.419, 7.984, 18.327], [2.766, 3.889, 19.714], [9.432, 5.669, 22.636], [2.298, 5.667, 20.563], [5.651, 3.988, 19.389], [9.442, 9.661, 24.212], [9.442, 8.191, 22.828], [3.905, 6.945, 16.76], [5.627, 9.087, 19.752], [7.962, 9.449, 17.912], [0.694, 8.506, 24.649], [3.863, 3.326, 17.143], [4.157, 2.665, 18.923], [0.65, 3.07, 19.254], [7.684, 1.825, 23.11], [5.942, 9.658, 24.212], [7.671, 6.892, 21.01], [0.941, 9.422, 17.12], [5.936, 0.416, 22.629], [7.68, 5.701, 24.589], [7.689, 7.076, 23.116], [4.186, 0.449, 24.585], [2.43, 2.937, 22.831], [9.438, 0.416, 22.625], [2.425, 5.665, 22.633], [0.657, 6.65, 16.843], [5.99, 1.53, 18.891], [7.904, 9.688, 20.701], [0.57, 4.435, 20.724], [0.683, 5.698, 24.594], [2.44, 9.658, 24.217], [7.678, 1.685, 20.933], [9.431, 2.943, 22.823], [8.24, 2.262, 12.501], [1.108, 1.031, 16.778], [2.958, 5.303, 14.552], [2.241, 1.42, 18.81], [2.474, 5.24, 16.8], [9.364, 4.328, 18.863], [7.226, 0.542, 16.034], [7.932, 2.713, 14.647], [7.668, 8.327, 15.592], [9.622, 9.13, 14.009], [5.207, 2.216, 15.224], [6.151, 6.774, 18.807], [1.661, 0.549, 14.71], [4.422, 4.296, 12.44], [3.609, 8.399, 14.588], [8.852, 5.646, 16.586], [9.358, 4.591, 9.688], [2.908, 9.11, 19.188]]}, "structure_after_r2SCAN": {"cell_angstrom": [10.5, 10.5, 30.0], "elements": "Si O Si O O O O O O Si O O Si O O O Si O O O Si O O O Si O O O O O Si O Si Si Si Si Si Si O O O O O Si Si O O O Si O O Si O Si Si O O Si O Si O O O O Si O O O O O Si O O O O Hf O O O O Hf O O Hf O Hf Hf O O O O O Hf O Hf O Hf O Hf Hf Hf O Hf O Hf O Hf O Hf O O Hf O O Hf O Hf O O O O O O Hf Hf Hf Hf O O O O Hf O O O O O O O O O Hf O O Dy Dy O O Dy O O O O Ra Ra O O O Ra Ra Dy O", "tags": "110101100111101110000000111110101111000111001001001010011001101110010001122221121222121211112112111212122211222112112211121112211222222211112212111111111111111111", "positions_angstrom": [[7.945, 7.688, 9.765], [2.99, 2.728, 13.881], [9.562, 9.841, 6.638], [0.188, 7.773, 12.266], [8.583, 8.67, 6.03], [1.148, 3.079, 9.94], [3.794, 2.389, 10.932], [3.155, 3.699, 8.194], [9.185, 4.072, 5.934], [4.516, 3.869, 10.876], [3.021, 0.159, 9.971], [3.012, 0.438, 12.53], [5.356, 8.616, 11.139], [2.905, 9.26, 7.926], [4.31, 8.42, 9.912], [5.842, 3.523, 10.016], [2.889, 9.096, 9.515], [1.441, 1.63, 7.629], [7.373, 2.01, 6.113], [2.531, 6.176, 7.644], [7.741, 3.559, 6.565], [5.068, 5.57, 7.923], [2.299, 7.861, 5.703], [6.284, 1.317, 8.385], [3.809, 0.797, 11.189], [0.889, 1.961, 12.489], [9.43, 8.303, 9.962], [1.891, 4.396, 12.25], [9.857, 3.828, 11.699], [8.574, 0.166, 7.655], [8.431, 1.764, 16.086], [7.752, 3.458, 8.22], [6.235, 0.51, 12.841], [6.926, 2.525, 9.336], [3.096, 4.296, 13.336], [2.128, 1.41, 13.466], [7.122, 0.737, 7.128], [2.515, 6.272, 6.026], [0.587, 4.054, 7.649], [5.283, 10.454, 11.399], [7.917, 6.098, 9.96], [3.746, 5.108, 10.096], [2.121, 0.061, 5.725], [1.067, 1.28, 6.06], [6.934, 9.595, 16.52], [4.037, 5.784, 5.549], [10.129, 0.573, 5.726], [1.6, 8.386, 10.092], [3.575, 5.255, 8.478], [0.416, 9.106, 7.15], [6.89, 8.462, 10.728], [7.108, 8.424, 6.729], [5.438, 9.379, 17.172], [5.492, 5.781, 6.363], [1.964, 9.177, 6.6], [9.795, 0.947, 16.17], [6.372, 2.112, 12.512], [1.657, 3.068, 8.366], [7.347, 8.009, 8.289], [0.879, 3.346, 11.57], [5.302, 10.787, 14.097], [6.373, 9.893, 6.57], [4.939, 7.941, 12.461], [0.317, 6.082, 10.1], [0.267, 7.592, 10.698], [0.985, 2.749, 5.351], [1.237, 5.369, 5.478], [8.141, 2.25, 10.308], [6.233, 7.219, 6.097], [6.572, 4.59, 6.037], [0.334, 4.105, 6.048], [7.784, 0.039, 12.748], [9.823, 7.18, 19.04], [2.901, 8.134, 22.874], [1.138, 3.201, 24.689], [4.65, 7.021, 23.161], [6.395, 5.614, 22.675], [1.198, 1.569, 21.032], [4.578, 1.152, 20.855], [8.154, 0.394, 24.626], [6.505, 0.255, 20.531], [4.646, 3.205, 24.687], [1.144, 0.392, 24.632], [4.643, 1.77, 23.162], [8.19, 4.399, 20.734], [1.15, 7.018, 23.167], [9.884, 5.631, 20.481], [8.141, 3.204, 24.685], [8.111, 2.913, 17.227], [2.966, 6.569, 18.897], [0.889, 9.602, 20.082], [1.386, 3.314, 17.341], [9.892, 4.354, 24.262], [9.972, 1.679, 19.044], [6.482, 5.572, 20.555], [2.888, 0.358, 22.677], [9.973, 0.37, 20.576], [4.654, 6.433, 21.035], [8.093, 2.927, 19.296], [2.891, 4.353, 24.262], [2.712, 0.104, 20.408], [6.393, 2.885, 22.867], [1.315, 7.895, 18.543], [4.642, 5.645, 24.628], [1.139, 1.767, 23.16], [4.656, 8.453, 24.689], [7.998, 8.139, 19.286], [1.171, 6.871, 20.996], [6.394, 4.355, 24.256], [8.149, 8.454, 24.687], [6.4, 8.137, 22.866], [4.803, 7.929, 18.436], [3.192, 3.845, 19.689], [9.892, 5.614, 22.682], [2.769, 5.596, 20.615], [6.056, 3.901, 19.539], [9.902, 9.606, 24.258], [9.903, 8.135, 22.874], [4.473, 6.819, 16.839], [6.052, 8.99, 19.842], [8.026, 9.235, 17.682], [1.154, 8.45, 24.694], [4.348, 3.313, 17.203], [4.594, 2.574, 18.939], [1.104, 3.028, 19.292], [8.145, 1.77, 23.156], [6.402, 9.603, 24.257], [8.113, 6.872, 21.04], [1.296, 9.331, 17.265], [6.397, 0.361, 22.675], [8.14, 5.646, 24.634], [8.149, 7.021, 23.162], [4.646, 0.394, 24.631], [2.891, 2.882, 22.877], [9.898, 0.36, 22.671], [2.886, 5.609, 22.679], [1.193, 6.502, 17.071], [6.452, 1.471, 18.968], [8.382, 9.668, 20.519], [1.023, 4.41, 20.751], [1.144, 5.642, 24.639], [2.901, 9.603, 24.263], [8.14, 1.645, 20.992], [9.892, 2.888, 22.869], [8.531, 2.108, 12.465], [1.277, 0.896, 16.845], [3.107, 5.196, 14.634], [2.672, 1.36, 18.833], [3.016, 5.226, 16.939], [9.824, 4.254, 18.928], [7.175, 0.702, 16.162], [8.405, 2.591, 14.664], [7.166, 8.651, 15.281], [9.54, 9.082, 14.172], [5.615, 2.859, 15.033], [6.555, 6.707, 18.863], [1.681, 0.586, 14.73], [4.495, 4.363, 12.443], [4.035, 8.464, 14.705], [9.707, 5.034, 16.346], [9.367, 4.65, 9.718], [3.303, 9.057, 19.309]]}, "notes_on_the_results": {"known_limit": "Where our DFT code holds a lanthanide's 4f shell in the core, it uses pslibrary's PAW files with an added f projector. That projector was set by agreement with VASP, so a repeat in VASP isn't wholly independent. "}, "run_times": ["melt and quench of 2 cells with the learned potential PET-MAD, 64 runs (162 atoms): 3,016 to 5,166 s each on 4 vCPUs (AMD EPYC, Intel Xeon).", "r²SCAN relaxation in our DFT code, 126 runs (162 atoms): 286 to 3,027 s each on 16 vCPUs (AMD EPYC, Intel Xeon).", "HSE06 single point in our DFT code, 4 runs (162 atoms): 567 to 840 s each on 16 vCPUs (AMD EPYC)."]}